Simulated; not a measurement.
{"formula": "Bi2InO5", "space_group": "Pnma", "property": "band gap", "method": {"name": "HSE06, without phonons or spin–orbit coupling, but for the values that name the coupling", "program": "dft", "known_error": "In our tests HSE06 closed several narrow gaps, of up to 0.3 eV, and an optical one of 0.75 eV. A zero can also be false where the real crystal has a lower symmetry."}, "notes": ["The calculation keeps the crystal's symmetry, so it could miss a gap that needs orbitals or charges to order, or atoms to pair."], "caution": "The crystal's structure or ground state is in some doubt; see the notes after the results.", "structure": {"cell": {"a": 7.889, "b": 3.734, "c": 16.138}, "sites": [["Bi", "4c", 0.1309, 0.25, 0.25], ["Bi", "4c", 0.1357, 0.25, 0.573], ["In", "4c", 0.123, 0.25, 0.9262], ["O", "4c", 0.3082, 0.25, 0.8269], ["O", "4c", 0.3741, 0.25, 0.4851], ["O", "4c", 0.3749, 0.25, 0.9983], ["O", "4c", 0.3814, 0.25, 0.1964], ["O", "4c", 0.4259, 0.25, 0.6652]], "relaxed_in": "r²SCAN", "starting_structure": "a calculated one from the Alexandria database"}, "values": {"band_gap_eV": 0.0, "band_gap_with_spin_orbit_eV": 0.0}, "ground_state": {"method": "r²SCAN", "program": "dft", "energy_above_hull_meV_per_atom": 97, "band_gap_eV": 0.0, "band_gap_with_spin_orbit_eV": 0.0, "magnetic_order": "none"}, "notes_on_the_results": {"notes": ["When HSE06 is made self-consistent with spin–orbit coupling, there is still no gap.", "The remaining notes are on the crystal's structure and ground state.", "The ground state's Fermi level lies about 1.1 eV below a gap of about 0.5 eV, with 4 holes between them for every 32 atoms.", "By the formula's charges, its Bi has a partly filled s shell, so in the real crystal those ions may split into two valences and open a gap. In our tests BaBiO₃, SrBiO₃ and BiO₂ were metals with one Bi site, but had gaps in lower forms with two."]}, "run_times": {"this_property": ["HSE06 single point with band energies (32 atoms, 32 k-points, bands at 4 k-points): 3.6 min on 32 vCPUs (AMD EPYC).", "r²SCAN+SOC single point with band energies (32 atoms, 72 k-points, with a search for the band edges over many further k-points): 77 s on 16 vCPUs (AMD EPYC).", "HSE06+SOC single point with band energies (32 atoms, 32 k-points, bands at 3 k-points): 27 min on 8 vCPUs (AMD EPYC).", "Together these used 5.9 vCPU-hours."]}}